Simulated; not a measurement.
{"formula": "GaP", "space_group": "F-43m", "property": "a dopant's or impurity's charge states, levels and formation energy", "of": {"defect": "Sn on P's site"}, "series": ["Guests on P's site in GaP (F-43m)", "Sn on P's site in different crystals"], "results": {"r²SCAN": {"method": {"name": "r²SCAN supercell at one k-point, searched from several starting structures in PBEsol, corrected for its size, and set against HSE06's band edges, with the energies of the states that are stable or nearly so from a larger supercell of 128 atoms", "program": "VASP 6.6.1 for the supercells and the alignment of the band edges, and our DFT code for the host's permittivities, gap in HSE06 and competing phases, with our own scripts for the search, the relaxations and the size correction", "known_error": "As it's run here, 23 levels of single acceptors were 0.20 eV from measured ones on average, or 48% of their mean depth, and mostly too deep. It gave no value for 1 more, which may be the harder ones. The tests of the method as it's run here weren't blind: the calculation, and our rules for which values count, were refined after results on those cases had been seen, though nothing was fitted to them. With earlier builds and no larger supercell, a blind test missed our pass mark on 15 acceptors, whose depths were 0.20 eV from measured ones on average (75% of the mean depth), and mostly too large. Formation energies were checked only for 8 interstitial 3d metals in Si, and were 0.43 eV (16%) from measured ones on average, and mostly too low.", "formation_energies": "They are VASP's, all shifted by under 0.01 eV, which is our DFT code's difference from it on single points at a charge of −1, each with its own elements. That is because VASP's PAW files here are lighter."}, "values": {"host_band_gap_in_HSE06_eV": 2.26, "stable_charges": [1, 0, -1], "transition_levels": [{"charges": "+1/0", "above_valence_band_eV": 0.33, "below_conduction_band_eV": 1.93}, {"charges": "0/-1", "above_valence_band_eV": 0.77, "below_conduction_band_eV": 1.49}], "formation_energy_with_fermi_level_at_valence_band_top_eV": {"+1": 1.3, "0": 1.63, "-1": 2.4}, "formation_energy_with_fermi_level_in_mid_gap_eV": 1.27, "growth_for_these_energies": {"favours_the_defect": "most", "chemical_potentials_from_elements_at_0_K_eV": {"Sn": 0.0, "P": -1.05}, "in_equilibrium_with": ["elemental Ga", "elemental Sn"]}, "unpaired_electrons": {"+1": 0, "0": 1, "-1": 0}, "capture_of_a_carrier": {"charge_before": 0, "captures": "electron", "zero_phonon_line_eV": 1.49, "relaxation_energy_eV": 0.25, "mean_phonon_energy_meV": 31, "huang_rhys_factor": 8.1, "classical_barrier_to_nonradiative_capture_eV": 1.51, "emission_peak_if_radiative_eV": 1.24, "emission_width_at_300_K_eV": 0.29}}, "bader_charges": {"method": "Bader's partition of r²SCAN's density in our DFT code, on VASP's structures and spins, in units of e. They are usually much smaller than formal charges.", "by_the_cell's_charge": {"+1": {"guest": 0.0, "atom_that_it_replaces": -0.92, "nearest_neighbours": [{"element": "Ga", "count": 4, "mean_charge": 0.68, "in_the_perfect_crystal": 0.92}]}, "0": {"guest": -0.09, "atom_that_it_replaces": -0.92, "nearest_neighbours": [{"element": "Ga", "count": 4, "mean_charge": 0.67, "in_the_perfect_crystal": 0.92}]}, "−1": {"guest": -0.16, "atom_that_it_replaces": -0.92, "nearest_neighbours": [{"element": "Ga", "count": 4, "mean_charge": 0.64, "in_the_perfect_crystal": 0.92}]}}}, "second_code": {"method": "Our DFT code repeated the stable states in r²SCAN as single points on VASP's structures and spins, with its own PAW files and its own energies of the elements. It then searched each for a lower electronic state, with the spin free and the atoms held. The structures, the band edges, any change in a larger supercell and any hydrogen-like estimate are taken from the first calculation, so those aren't checked.", "levels_above_valence_band": {"(+1/0)": {"VASP_eV": 0.33, "dft_eV": 0.34, "difference_as_percent_of_the_gap": 0.4}, "(0/−1)": {"VASP_eV": 0.77, "dft_eV": 0.76, "difference_as_percent_of_the_gap": -0.3}}, "formation_energy_from_the_elements_in_mid_gap": {"VASP_eV": 2.32, "dft_eV": 2.32, "difference_as_percent": 0.1}, "search_by_charge": {"+1": "It found no state more than 0.05 eV lower.", "0": "It found no state more than 0.05 eV lower.", "−1": "It found no state more than 0.05 eV lower."}}, "g0w0": {"method": "Our DFT code ran G₀W₀ from r²SCAN, without spin–orbit coupling, on the host's own cell, with a k-mesh of 4×4×4, and on the defect's closed shells, with the supercell's 54 sites and one k-point. A closed shell's quasiparticle gives the level with the atoms held, and our own code corrects that for the cell's size, taking its charge as a point. VASP's energy of the relaxation that follows is added where an electron leaves, and subtracted where one arrives. A level that takes several electrons at once is the mean of its steps. These levels weren't converged in the cell's size or checked against measurements, and a d or f level can depend strongly on the functional from which G₀W₀ starts.", "host's_gap_eV": 2.4, "levels": {"(+1/0)": {"r²SCAN's_level_as_percent_of_HSE06's_gap": 15, "G₀W₀'s_level_above_its_valence_band_eV": 0.38, "as_percent_of_its_gap": 16, "steps": [{"from_charge": 1, "to_charge": 0, "G₀W₀'s_level_with_the_atoms_held_eV": 0.63, "r²SCAN's_relaxation_energy_eV": 0.14, "change_in_a_larger_supercell_eV": -0.11}]}, "(0/−1)": {"r²SCAN's_level_as_percent_of_HSE06's_gap": 34, "G₀W₀'s_level_above_its_valence_band_eV": 0.74, "as_percent_of_its_gap": 31, "steps": [{"from_charge": -1, "to_charge": 0, "G₀W₀'s_level_with_the_atoms_held_eV": 0.7, "r²SCAN's_relaxation_energy_eV": 0.2, "change_in_a_larger_supercell_eV": -0.16}]}}}}, "HSE06": {"method": {"name": "HSE06 supercell at one k-point, with the atoms relaxed from where r²SCAN left them after a search in PBEsol, and corrected for its size, with r²SCAN's changes of energy in a larger supercell of 128 atoms", "program": "Our DFT code, after the semilocal runs in VASP 6.6.1, with our own scripts for the search, the relaxations and the size correction", "known_error": "As it's run here, 22 levels of single acceptors were 0.12 eV from measured ones on average, or 29% of their mean depth. It gave no value for 2 more, which may be the harder ones. The tests of the method as it's run here weren't blind: the calculation, and our rules for which values count, were refined after results on those cases had been seen, though nothing was fitted to them."}, "values": {"host_band_gap_eV": 2.26, "stable_charges": [1, 0, -1], "transition_levels": [{"charges": "+1/0", "above_valence_band_eV": 0.27, "below_conduction_band_eV": 1.99}, {"charges": "0/-1", "above_valence_band_eV": 0.7, "below_conduction_band_eV": 1.56}], "capture_of_a_carrier": {"charge_before": 0, "captures": "electron", "zero_phonon_line_eV": 1.56, "relaxation_energy_eV": 0.28, "mean_phonon_energy_meV": 32, "huang_rhys_factor": 8.6, "classical_barrier_to_nonradiative_capture_eV": 1.47, "emission_peak_if_radiative_eV": 1.28, "emission_width_at_300_K_eV": 0.3}}}, "DD-RSH-CAM": {"method": {"name": "DD-RSH-CAM supercell at one k-point, with the atoms relaxed from where r²SCAN left them after a search in PBEsol, and corrected for its size, with r²SCAN's changes of energy in a larger supercell of 128 atoms", "program": "Our DFT code, after the semilocal runs in VASP 6.6.1, with our own scripts for the search, the relaxations and the size correction", "known_error": "As it's run here, 20 levels of single acceptors were 0.53 eV from measured ones on average, or 122% of their mean depth, and mostly too deep. We count that as a miss. It gave no value for 4 more, which may be the harder ones. The tests of the method as it's run here weren't blind: the calculation, and our rules for which values count, were refined after results on those cases had been seen, though nothing was fitted to them."}, "values": {"host_band_gap_eV": 2.31, "stable_charges": [1, 0, -1], "transition_levels": [{"charges": "+1/0", "above_valence_band_eV": 0.37, "below_conduction_band_eV": 1.95}, {"charges": "0/-1", "above_valence_band_eV": 0.81, "below_conduction_band_eV": 1.5}], "capture_of_a_carrier": {"charge_before": 0, "captures": "electron", "zero_phonon_line_eV": 1.5, "relaxation_energy_eV": 0.29, "mean_phonon_energy_meV": 32, "huang_rhys_factor": 9.0, "classical_barrier_to_nonradiative_capture_eV": 1.28, "emission_peak_if_radiative_eV": 1.21, "emission_width_at_300_K_eV": 0.31}}}}, "formation_energy_from_the_elements_in_mid_gap": {"about": "The guest comes from its element at 0 K, and any atom that it replaces returns to its own, so no compound limits their chemical potentials. The Fermi level is in the middle of HSE06's gap, and each method has its own lowest charge there. The elements have r²SCAN's structures and magnetic orders in each method, but for weak moments and moves worth under 0.05 eV, and any change that r²SCAN found in a larger supercell is added in each. Unless it's noted otherwise, the r²SCAN and rev-vdW-DF2 values are VASP's, shifted by our DFT code's difference from it on single points in r²SCAN. The HSE06 value comes from the same code and supercells as its levels, with no dispersion forces. The rev-vdW-DF2 value comes from single points in VASP on r²SCAN's structures and spins, at each charge within 0.5 eV of the lowest in r²SCAN. HSE06's and rev-vdW-DF2's formation energies haven't been checked against measurements.", "r²SCAN": {"program": "VASP, shifted towards our DFT code", "charge": -1, "energy_eV": 2.32}, "HSE06": {"program": "our DFT code", "charge": -1, "energy_eV": 2.42, "by_charge_with_fermi_level_at_valence_band_top_eV": {"+1": 2.58, "0": 2.85, "−1": 3.54}}, "rev-vdW-DF2": {"program": "VASP, shifted towards our DFT code", "charge": -1, "energy_eV": 2.11}, "agreement": {"on_the_sign": "they agree", "spread_eV": 0.31, "spread_as_percent_of_the_mean_size": 14}}, "explaining_quantities": {"about": "These are for the first supercell, and the charges that came out stable, except those whose energy is only an estimate. Each functional relaxes from the last one's structure, and stops once it's predicted to gain under 8 meV more (16 in r²SCAN, after its first step), so distances may be a few hundredths of an Å off its own minimum, or still the last one's. One k-point can split bonds that should be equal, by as much as 6% for a soft centre in a narrow gap, and so a splitting of that size doesn't show a real distortion. A guest's move off its site may be false too. Orbitals are Kohn–Sham ones at the supercell's one k-point, which misses the band edges, and count from that functional's own valence-band top with no correction for the cell's charge, so they aren't transition levels. The nearest atoms needn't all be bonded.", "host_band_edges_on_r²SCAN's_structure_with_the_mean_potentials_aligned": {"r²SCAN": {"valence_band_top_eV": 0.0, "conduction_band_bottom_eV": 1.85}, "HSE06": {"valence_band_top_eV": -0.25, "conduction_band_bottom_eV": 2.01}}, "host_static_permittivity_in_r²SCAN_principal_values": [11.4, 11.4, 11.4], "r²SCAN": {"moments_and_shares": "within VASP's atomic spheres", "nearest_atoms_of_the_replaced_atom_Å": {"Ga": [2.36, 2.36, 2.36, 2.36]}, "by_charge": {"+1": {"no_atom_moved_in_this_functional": true, "nearest_atoms_Å": {"Ga": [2.49, 2.49, 2.63, 2.64]}, "guest_off_its_site_Å": 0.05, "largest_move_of_a_host_atom_Å": 0.28, "the_cell's_moment_μB": 0, "highest_filled_orbital": {"eV": -0.03, "percent_on_the_guest": 28}, "lowest_empty_orbital": {"eV": 0.44, "percent_on_the_guest": 25}}, "0": {"nearest_atoms_Å": {"Ga": [2.5, 2.5, 2.58, 2.58]}, "guest_off_its_site_Å": 0.03, "largest_move_of_a_host_atom_Å": 0.21, "the_cell's_moment_μB": 1, "moment_on_the_guest_μB": 0.2, "highest_filled_orbital": {"eV": 0.24, "percent_on_the_guest": 20}, "lowest_empty_orbital": {"eV": 0.7, "percent_on_the_guest": 28}}, "-1": {"no_atom_moved_in_this_functional": true, "nearest_atoms_Å": {"Ga": [2.47, 2.47, 2.47, 2.47]}, "guest_off_its_site_Å": 0.03, "largest_move_of_a_host_atom_Å": 0.13, "the_cell's_moment_μB": 0, "highest_filled_orbital": {"eV": 0.45, "percent_on_the_guest": 24}, "lowest_empty_orbital": {"eV": 2.27, "percent_on_the_guest": 1}}}}, "HSE06": {"moments_and_shares": "Hirshfeld's and Voronoi's, in our DFT code", "nearest_atoms_of_the_replaced_atom_Å": {"Ga": [2.36, 2.36, 2.36, 2.36]}, "by_charge": {"+1": {"nearest_atoms_Å": {"Ga": [2.51, 2.51, 2.7, 2.71]}, "guest_off_its_site_Å": 0.09, "largest_move_of_a_host_atom_Å": 0.32, "the_cell's_moment_μB": 0, "highest_filled_orbital": {"eV": 0.01, "percent_on_the_guest": 24}, "lowest_empty_orbital": {"eV": 0.88, "percent_on_the_guest": 25}}, "0": {"nearest_atoms_Å": {"Ga": [2.49, 2.49, 2.58, 2.58]}, "guest_off_its_site_Å": 0.03, "largest_move_of_a_host_atom_Å": 0.21, "the_cell's_moment_μB": 1, "moment_on_the_guest_μB": 0.28, "highest_filled_orbital": {"eV": 0.22, "percent_on_the_guest": 18}, "lowest_empty_orbital": {"eV": 1.06, "percent_on_the_guest": 24}}, "-1": {"nearest_atoms_Å": {"Ga": [2.49, 2.49, 2.49, 2.49]}, "guest_off_its_site_Å": 0.02, "largest_move_of_a_host_atom_Å": 0.14, "the_cell's_moment_μB": 0, "highest_filled_orbital": {"eV": 0.46, "percent_on_the_guest": 20}, "lowest_empty_orbital": {"eV": 2.7, "percent_on_the_guest": 1}}}}, "DD-RSH-CAM": {"moments_and_shares": "Hirshfeld's and Voronoi's, in our DFT code", "nearest_atoms_of_the_replaced_atom_Å": {"Ga": [2.36, 2.36, 2.36, 2.36]}, "by_charge": {"+1": {"nearest_atoms_Å": {"Ga": [2.51, 2.51, 2.7, 2.7]}, "guest_off_its_site_Å": 0.09, "largest_move_of_a_host_atom_Å": 0.32, "the_cell's_moment_μB": 0, "highest_filled_orbital": {"eV": 0.03, "percent_on_the_guest": 24}, "lowest_empty_orbital": {"eV": 1.01, "percent_on_the_guest": 25}}, "0": {"nearest_atoms_Å": {"Ga": [2.5, 2.5, 2.59, 2.59]}, "guest_off_its_site_Å": 0.03, "largest_move_of_a_host_atom_Å": 0.22, "the_cell's_moment_μB": 1, "moment_on_the_guest_μB": 0.29, "highest_filled_orbital": {"eV": 0.27, "percent_on_the_guest": 19}, "lowest_empty_orbital": {"eV": 1.23, "percent_on_the_guest": 24}}, "-1": {"nearest_atoms_Å": {"Ga": [2.5, 2.5, 2.5, 2.5]}, "guest_off_its_site_Å": 0.02, "largest_move_of_a_host_atom_Å": 0.15, "the_cell's_moment_μB": 0, "highest_filled_orbital": {"eV": 0.53, "percent_on_the_guest": 21}, "lowest_empty_orbital": {"eV": 2.76, "percent_on_the_guest": 1}}}}}, "structure": {"host": {"relaxed_in": "r²SCAN", "relaxed_by": "our DFT code", "cell": {"a": 5.452}, "sites": [["Ga", "4a", 0, 0, 0], ["P", "4c", 0.25, 0.25, 0.25]], "starting_structure": "a measured one from the Crystallography Open Database"}, "defect_in_r²SCAN": {"supercell_vectors_Å": [[-8.178, 0.0, 8.178], [0.0, 8.178, 8.178], [-8.178, 8.178, 0.0]], "the_16_nearest_atoms_from_the_guest_by_charge_Å": {"+1": [["Ga", -1.46, -1.39, -1.46], ["Ga", 1.45, -1.39, 1.47], ["Ga", 1.44, 1.66, -1.44], ["Ga", -1.44, 1.66, 1.45], ["P", 2.69, 0.04, -2.68], ["P", -2.69, 0.04, 2.69], ["P", 2.74, -2.71, 0.01], ["P", -2.75, -2.71, 0.0], ["P", 0.0, -2.72, -2.75], ["P", 0.0, -2.71, 2.75], ["P", -2.76, 0.04, -2.75], ["P", 2.75, 0.04, 2.76], ["P", -2.76, 2.82, -0.04], ["P", 2.76, 2.82, 0.05], ["P", -0.05, 2.82, -2.76], ["P", 0.05, 2.82, 2.77]], "0": [["Ga", 1.45, -1.42, 1.46], ["Ga", -1.45, -1.42, -1.46], ["Ga", 1.45, 1.56, -1.45], ["Ga", -1.44, 1.56, 1.45], ["P", -2.72, 0.03, 2.73], ["P", 2.73, 0.02, -2.73], ["P", -2.75, -2.73, 0.0], ["P", 2.75, -2.73, 0.01], ["P", 0.0, -2.73, -2.75], ["P", 0.01, -2.73, 2.75], ["P", -2.75, 0.01, -2.75], ["P", 2.75, 0.02, 2.75], ["P", -2.76, 2.79, -0.01], ["P", 2.76, 2.79, 0.02], ["P", -0.01, 2.79, -2.76], ["P", 0.02, 2.79, 2.76]], "-1": [["Ga", -1.43, 1.4, 1.44], ["Ga", 1.44, 1.4, -1.43], ["Ga", 1.42, -1.45, 1.42], ["Ga", -1.42, -1.45, -1.42], ["P", 0.01, 2.72, -2.74], ["P", -2.74, 2.72, 0.01], ["P", -0.01, 2.72, 2.75], ["P", -2.74, -0.04, -2.74], ["P", 2.75, 2.72, 0.0], ["P", 2.74, -0.04, 2.74], ["P", -2.75, -0.03, 2.76], ["P", 2.76, -0.03, -2.75], ["P", 0.0, -2.77, -2.74], ["P", 0.01, -2.77, 2.75], ["P", 2.75, -2.77, 0.01], ["P", -2.75, -2.77, 0.0]]}}}, "notes": {"on all the methods": ["Charges from +3 to −1 were calculated, in a supercell of 54 atoms whose images lie 11.6 Å apart. There, at one mean-value k-point, away from Γ, VASP relaxed 30 defect structures with PBEsol, and then, with r²SCAN, the best at each charge that the defect held. A relaxation stops, often at its first step in the second functional, once it is predicted to gain under 4 meV more in the first or 8 meV in the second (16 after its first step), and that gain is counted. One that runs out of steps may have up to 50 meV left. The size correction (after Kumagai and Oba) uses a static permittivity of 11.4. Of the structures in PBEsol, 16 began from random distortions, at charges of +2, +1, 0 and −1. Where PBEsol left other forms near the best there, the lowest few were relaxed in r²SCAN too. That stage found no clearly lower state that is counted.", "Only the nearest neighbours are listed, so longer bonds may be left out.", "Every value leaves out spin–orbit coupling, which in r²SCAN narrows the host's gap by 0.03 eV (1%).", "The host was relaxed with its symmetry kept. On a coarser k-mesh that both codes took, VASP's gap with the supercell's PAW files differs from our DFT code's in HSE06 by +0.000 eV (+0.0%), and in DD-RSH-CAM by +0.011 eV (+0.5%).", "DD-RSH-CAM's share of exact exchange comes from the electronic permittivity in r²SCAN, and wasn't made self-consistent. Fitted to the screening in the random-phase approximation on r²SCAN's bands, its inverse range is 1.25 Å⁻¹.", "The search can still miss a lower structure. In 91 settled defects of a random sample, twelve further random starting structures at each charge that they held lowered the least energy at some Fermi level by over 0.1 eV in 11, in r²SCAN's first supercell. The median of those falls was 0.4 eV (17% of the gap), and the largest 1.9 eV. Counting unstable charges too, 27 of 424 states fell by over 0.1 eV. This record's values include no such further random structures.", "To scale any error here, 0.1 eV is 4.4% of this crystal's gap in HSE06. The tests and other runs of ours that the methods' notes cite mostly used earlier builds of the programs."], "on r²SCAN": ["Aligned by the mean electrostatic potential, HSE06's valence-band top lies 0.25 eV below r²SCAN's, and its conduction-band bottom 0.16 eV above r²SCAN's, whose gap is 1.85 eV with the supercell's settings. Unless it is said below, a deep level stays put while those edges move, so its depth changes by that edge's shift.", "With r²SCAN, VASP also relaxed the states that are stable or nearly so in a larger supercell, of 128 atoms whose images lie 15.4 Å apart, and corrected them likewise. That changed their energies by +0.15 eV at +1, +0.04 eV at 0, +0.07 eV at 0 with the hole trapped and −0.12 eV at −1. One more state was run in that cell, but at a charge of +2, a carrier that was held in the first cell didn't stay localised there by our test, which can be too strict, so its energy is less sure. The results include those changes, while the structures and the relaxation that follows a capture are the first cell's. Any other charge takes the change of the nearest one that was repeated without a trapped carrier. Counting from the valence-band top, the first cell alone gave (+1/0) unsettled at 0.42 eV; (0/−1) at 0.95 eV. A still larger cell might move (0/−1) and the formation energy by up to as much again, either way.", "At a charge of −1, it has 4 Ga at 2.47 Å, where P had 4 Ga at 2.36 Å. At a charge of 0, with one unpaired electron, it has 4 Ga at 2.50 to 2.58 Å, where P had 4 Ga at 2.36 Å. At a charge of +1, it has 4 Ga at 2.49 to 2.64 Å, where P had 4 Ga at 2.36 Å.", "At a charge of 0 the defect can capture an electron from the conduction-band bottom, which frees 1.49 eV. The atoms then move, by 1.8 amu^½ Å in mass-weighted distance, and give 0.25 eV to phonons, so the emission peaks at 1.24 eV. Of that relaxation, 0.05 eV is the correction for the cell's size, mostly for the ions' polarisation beyond it. The motion and its forces are only those within the cell. By the forces that set off that motion, the phonons' mean energy is 31 meV, and so the Huang–Rhys factor is 8.1. That makes the band 0.21 eV wide at half its height in the cold, and 0.29 eV at 300 K. The two states' parabolas cross 1.5 eV up, which is the classical barrier to capture without light. Any error in HSE06's gap passes into these energies. Stiff modes rule the phonons' mean energy, so the Huang–Rhys factor is a lower bound. In our tests of an earlier version of this method in GaN, emission peaks were 0.15 to 0.9 eV too low, or 4 to 26% of its gap.", "The chemical potentials rest on energies at 0 K in r²SCAN, by our DFT code, of the elements, the host and any competing phases, each relaxed within its symmetry and searched for lower magnetic states in small cells. Those phases were picked from lists of known and predicted crystals by earlier calculations and learned potentials' estimates, so one may have been missed. Unmeasured cells that seem to be only the host with a little of the guest weren't counted."], "on HSE06": ["Our DFT code then relaxed the perfect cell and seven of the defect's structures in HSE06, on the same lattice. The perfect cell's atoms hardly moved. The valence-band top is the perfect cell's highest level, moved by HSE06's step from its k-point to the true top, and the gap of 2.3 eV is HSE06's by our DFT code.", "At each structure's end our DFT code searched for a lower electronic state, with the net spin free. The atoms were held in that search, so it can miss a state that is lower only once they have moved. For the states that count it found none more than 0.03 eV lower.", "With r²SCAN, VASP also relaxed the states that are stable or nearly so in a larger supercell, of 128 atoms whose images lie 15.4 Å apart, and corrected them likewise. That changed their energies by +0.15 eV at +1, +0.04 eV at 0 and −0.12 eV at −1. One more state was run in that cell, but at a charge of +2, a carrier that was held in the first cell didn't stay localised there by our test, which can be too strict, so its energy is less sure. HSE06 wasn't run in that cell, and its energies at those charges are given the same changes. A still larger cell might move a level by up to as much again, either way. Any other charge takes the change of the nearest one that was repeated without a trapped carrier. Where its own hole is spread and not trapped, that state takes the change of the one without it.", "As the Fermi level rises through the gap, the defect's charge goes from +1 to 0, then −1. (+1/0) lies 0.27 eV above the valence-band top and 1.99 eV below the conduction-band bottom. (0/−1) lies 0.70 eV above the valence-band top and 1.56 eV below the conduction-band bottom.", "Counting from the valence-band top, the study from r²SCAN's energies, in the same gap, has (+1/0) at 0.33 eV; (0/−1) at 0.77 eV.", "At a charge of −1, it has 4 Ga at 2.49 Å, where P had 4 Ga at 2.36 Å. At a charge of 0, with one unpaired electron, it has 4 Ga at 2.49 to 2.58 Å, where P had 4 Ga at 2.36 Å. At a charge of +1, it has 4 Ga at 2.51 to 2.71 Å, where P had 4 Ga at 2.36 Å.", "The defect's own relaxation in HSE06 gained 0.07 eV at +3, 0.03 eV at +2, 0.03 eV at +1, 0.00 eV at 0 and 0.00 eV at −1.", "At a charge of 0 the defect can capture an electron from the conduction-band bottom, which frees 1.56 eV. The atoms then move, by 1.7 amu^½ Å in mass-weighted distance, and give 0.28 eV to phonons, so the emission peaks at 1.28 eV. Of that relaxation, 0.05 eV is the correction for the cell's size, mostly for the ions' polarisation beyond it. The motion and its forces are only those within the cell. By the forces that set off that motion, the phonons' mean energy is 32 meV, and so the Huang–Rhys factor is 8.6. That makes the band 0.22 eV wide at half its height in the cold, and 0.30 eV at 300 K. The two states' parabolas cross 1.5 eV up, which is the classical barrier to capture without light. Any error in HSE06's gap passes into these energies. Stiff modes rule the phonons' mean energy, so the Huang–Rhys factor is a lower bound. This hybrid's light, as it's calculated here, wasn't checked against measurement."], "on DD-RSH-CAM": ["Our DFT code then relaxed the perfect cell and seven of the defect's structures in DD-RSH-CAM, on the same lattice. The perfect cell's atoms hardly moved. The valence-band top is the perfect cell's highest level, moved by DD-RSH-CAM's step from its k-point to the true top, and the gap of 2.3 eV is DD-RSH-CAM's by our DFT code. DD-RSH-CAM's share of exact exchange falls from 100% at short range to 11% at long range, which is the inverse of the crystal's electronic permittivity, and is half way between at 0.4 Å.", "At each structure's end our DFT code searched for a lower electronic state, with the net spin free. The atoms were held in that search, so it can miss a state that is lower only once they have moved. For the states that count it found none more than 0.03 eV lower.", "With r²SCAN, VASP also relaxed the states that are stable or nearly so in a larger supercell, of 128 atoms whose images lie 15.4 Å apart, and corrected them likewise. That changed their energies by +0.15 eV at +1, +0.04 eV at 0 and −0.12 eV at −1. One more state was run in that cell, but at a charge of +2, a carrier that was held in the first cell didn't stay localised there by our test, which can be too strict, so its energy is less sure. DD-RSH-CAM wasn't run in that cell, and its energies at those charges are given the same changes. A still larger cell might move a level by up to as much again, either way. Any other charge takes the change of the nearest one that was repeated without a trapped carrier. Where its own hole is spread and not trapped, that state takes the change of the one without it.", "As the Fermi level rises through the gap, the defect's charge goes from +1 to 0, then −1. (+1/0) lies 0.37 eV above the valence-band top and 1.95 eV below the conduction-band bottom. (0/−1) lies 0.81 eV above the valence-band top and 1.50 eV below the conduction-band bottom.", "Counting from the valence-band top, the study from r²SCAN's energies, in HSE06's gap of 2.3 eV, has (+1/0) at 0.33 eV; (0/−1) at 0.77 eV. That puts (+1/0) 1.93 eV and (0/−1) 1.49 eV below HSE06's conduction-band bottom.", "At a charge of −1, it has 4 Ga at 2.50 Å, where P had 4 Ga at 2.36 Å. At a charge of 0, with one unpaired electron, it has 4 Ga at 2.50 to 2.59 Å, where P had 4 Ga at 2.36 Å. At a charge of +1, it has 4 Ga at 2.51 to 2.70 Å, where P had 4 Ga at 2.36 Å.", "The defect's own relaxation in DD-RSH-CAM gained 0.06 eV at +3, 0.04 eV at +2, 0.04 eV at +1, 0.01 eV at 0 and 0.01 eV at −1.", "At a charge of 0 the defect can capture an electron from the conduction-band bottom, which frees 1.50 eV. The atoms then move, by 1.8 amu^½ Å in mass-weighted distance, and give 0.29 eV to phonons, so the emission peaks at 1.21 eV. Of that relaxation, 0.05 eV is the correction for the cell's size, mostly for the ions' polarisation beyond it. The motion and its forces are only those within the cell. By the forces that set off that motion, the phonons' mean energy is 32 meV, and so the Huang–Rhys factor is 9.0. That makes the band 0.23 eV wide at half its height in the cold, and 0.31 eV at 300 K. The two states' parabolas cross 1.3 eV up, which is the classical barrier to capture without light. Any error in DD-RSH-CAM's gap passes into these energies. Stiff modes rule the phonons' mean energy, so the Huang–Rhys factor is a lower bound. This hybrid's light, as it's calculated here, wasn't checked against measurement."]}, "run_times": ["HSE06 single point, with a search for lower states, in our DFT code, 2 runs (54 atoms): 87 to 89 s each on 8 vCPUs (AMD EPYC, Intel Xeon).", "HSE06 relaxation, with a search for lower states, in our DFT code, 8 runs (54 atoms): 44 to 947 s each on 8 vCPUs (AMD EPYC, Intel Xeon).", "HSE06 band edges of the host in our DFT code (2 atoms): 6 s on 16 vCPUs (AMD EPYC).", "DD-RSH-CAM single point, with a search for lower states, in our DFT code, 2 runs (54 atoms): 125 to 210 s each on 8 vCPUs (AMD EPYC, Intel Xeon).", "DD-RSH-CAM relaxation, with a search for lower states, in our DFT code, 8 runs (54 atoms): 57 to 1,283 s each on 8 vCPUs (AMD EPYC, Intel Xeon).", "DD-RSH-CAM band edges of the host in our DFT code (2 atoms): 6 s on 16 vCPUs (AMD EPYC).", "HSE06 single point of a reference in our DFT code, 2 runs (2 to 4 atoms): 9 to 12 s each on 8 vCPUs (AMD EPYC).", "r²SCAN single point, with a search for lower states, in our DFT code, 4 runs (54 atoms): 28 to 75 s each on 8 vCPUs (AMD EPYC).", "r²SCAN single point of a reference in our DFT code, 2 runs (2 to 4 atoms): 3 to 5 s each on 8 vCPUs (AMD EPYC).", "G₀W₀ of the host in our DFT code (2 atoms): 6 s on 16 vCPUs (AMD EPYC).", "G₀W₀ of a doped supercell in our DFT code, 2 runs (54 atoms): 79 to 245 s each on 16 vCPUs (AMD EPYC, Intel Xeon)."]}